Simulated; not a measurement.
{"formula": "NaBiO3", "space_group": "R-3", "property": "spin–orbit splittings at the band edges", "method": {"name": "r²SCAN with spin–orbit coupling", "program": "dft", "known_error": "In our tests on 11 semiconductors with no atom heavier than tellurium, r²SCAN's split-off energies were typically 5% under the measured ones (in Carrier and Wei, arXiv:cond-mat/0403409), while its gaps are usually too narrow, and its spin splittings have had only one test against measurement (Sakano et al., arXiv:1205.3005)."}, "notes": ["The bands, and so the gap, were made self-consistent with spin–orbit coupling, with no atom moved.", "The crystal has an inversion, which with time reversal keeps every level twofold, so no band's spins are split.", "Coordinates of k are in the reciprocal axes of the conventional cell.", "The remaining notes are on the crystal's structure and ground state.", "The gap in r²SCAN is typically 20 to 30% too narrow, by our tests."], "structure": {"cell": {"a": 5.586, "c": 15.893}, "sites": [["Na", "6c", 0, 0, 0.1388], ["Bi", "6c", 0, 0, 0.3433], ["O", "18f", 0.0169, 0.3869, 0.9254]], "relaxed_in": "r²SCAN", "starting_structure": "a measured one from the Crystallography Open Database"}, "values": {"r²SCAN_gap_without_the_coupling_eV": 1.72, "r²SCAN_gap_with_the_coupling_eV": 1.75, "valence_top_at": "near k = (0.54, −0.38, 0.42)", "conduction_bottom_at": "Γ", "valence_spin_splitting_meV": 0, "valence_spin_splitting_coefficient_α_eV_Å": 0, "conduction_spin_splitting_meV": 0, "conduction_spin_splitting_coefficient_α_eV_Å": 0}, "measured": ["Measured: band gap 2.6 eV.", "Measured: band gap 2.62 eV."], "ground_state": {"method": "r²SCAN", "program": "dft", "energy_above_hull_meV_per_atom": 0, "magnetic_order": "none"}, "notes_on_the_results": {"notes": ["Without the coupling, neither edge is a threefold level that lies clear of the other bands, so no split-off energy is given."]}, "run_times": {"this_property": ["r²SCAN+SOC single point with band energies (10 atoms, 4×4×4 k-mesh, with a search for the band edges over many further k-points): 4 s on 16 vCPUs (AMD EPYC)."]}}